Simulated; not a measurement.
{"material": "amorphous Si₉₃H₇ at 2.303 g/cm³", "family": "covalent amorphous films", "design": {"base": "Si", "second": "H", "second_percent": 7, "third": null, "third_percent": 0, "fourth": null, "fourth_percent": 0, "packing": 100}, "nominal_atomic_percent": {"H": 7.0, "Si": 93.0}, "method": "One cell of this glass, which learned potentials quenched from the melt and DFT then relaxed. One cell's values scatter about the glass's. Springs hindered gas molecules from forming while it was hot, and where there is Si they also hinder any O from bonding to C or H. The density is an input. So fast a quench leaves far more dangling bonds than a real film has, and the composition may really crystallise or unmix. VASP then calculated the cells in r²SCAN+rVV10 at one k-point, without spin. A cell counts as relaxed if no force is over 0.15 eV/Å. A learned potential proposes how the ions follow a strain or a field, and directions in which it slides are pinned. That can leave one cell's modulus a fifth too high. The moduli are Voigt's averages, an upper bound. Neighbours are counted within 0.4 Å of the sum of their covalent radii but not across four-membered rings, and their means are over the atoms other than hydrogen. The mean bond length averages each kind of bond's median, and leaves out bonds to hydrogen. The formation energy is from the elements' crystals and molecules, whose runs had their own cutoff and k-meshes, with no correction. The electrons' responses are plain r²SCAN's. The spectrum is of independent electrons on a finer mesh, with the empty bands raised by HSE06's shift. The index is at 633 nm, from ε∞ in a finite field, with that spectrum's dispersion. A defect's absorption can pull a cell's index below √ε∞.", "check_against_measurements": {"summary": "Against measurements on deposited films, at their measured densities, this method's mean error, and its root-mean-square error in a change, were: Young's modulus 15% high and 31% (9 cases, and 4 with no value); index 31% high and 76% (10 cases, and 7 with no value); dielectric constant κ 4% low and 23% (13 cases, and 1 with no value). Over amorphous materials of all sorts, they were 1% high and 2% for 50 bond lengths, and 1% high and 13% for 53 coordination numbers. The index did no better than predicting no change. No formation energy or thermal conductivity was compared.", "properties": {"Young's modulus": {"bar": "missed, with an error in a change of 31%, against a bar of 22% and 143% for predicting no change", "least_change_taken_as_resolved": "37%"}, "dielectric constant κ": {"bar": "missed, with an error in a change of 23%, against a bar of 15% and 40% for predicting no change", "least_change_taken_as_resolved": "27%"}, "mean bond length": {"bar": "missed, with an error in a change of 2.7% among films, against a bar of 2% and 22% for predicting no change", "least_change_taken_as_resolved": "4%"}, "mean coordination number": {"bar": "missed, with an error in a change of 13% (15% among films), against a bar of 10% and 69% for predicting no change", "least_change_taken_as_resolved": "17%"}}, "failed": {"refractive index": "an error in a change of 76%, against a bar of 3.5% and 18% for predicting no change"}}, "atoms_in_the_cell": {"H": 8, "Si": 99}, "density_g_per_cm3": 2.303, "youngs_modulus_gpa": 101.092, "mean_coordination": 3.96, "mean_bond_length_angstrom": 2.343, "formation_energy_ev_per_atom": 0.249, "pressure_gpa": 1.503, "bulk_modulus_gpa": 73.354, "shear_modulus_gpa": 39.79, "hse06_gap_between_levels_at_gamma_ev": 0.317, "failures": ["It gave no response to a field. Its gap in r²SCAN is under 0.25 eV, which is too narrow for a finite field."], "structure_from_the_learned_potential": {"cubic_cell_side_angstrom": 12.621, "positions_angstrom": {"H": [[12.425, 4.003, 6.501], [10.078, 6.994, 10.278], [11.599, 7.416, 12.551], [1.832, 4.214, 8.118], [0.346, 2.616, 9.052], [10.428, 5.107, 9.16], [11.388, 2.296, 6.691], [11.578, 4.954, 11.166]], "Si": [[7.747, 7.982, 11.897], [10.816, 1.023, 7.216], [4.805, 12.454, 7.611], [8.77, 6.7, 0.964], [12.354, 11.84, 7.298], [4.097, 2.884, 9.021], [3.804, 10.985, 5.902], [0.78, 4.042, 9.153], [1.403, 11.134, 5.722], [1.843, 4.45, 11.235], [1.747, 6.367, 5.93], [10.67, 9.961, 4.122], [6.431, 1.169, 11.181], [10.048, 0.766, 0.459], [4.545, 12.41, 4.152], [3.003, 0.13, 0.675], [4.15, 4.102, 2.712], [8.69, 11.74, 9.255], [10.914, 7.4, 1.26], [8.993, 0.232, 6.023], [4.755, 4.971, 8.247], [3.94, 3.47, 11.233], [5.135, 10.689, 9.341], [2.114, 3.112, 2.246], [7.616, 7.222, 8.402], [0.606, 9.037, 8.438], [9.112, 4.373, 0.457], [3.769, 7.646, 11.068], [8.477, 5.984, 4.324], [1.01, 0.993, 12.571], [10.28, 10.084, 9.748], [12.509, 6.4, 2.738], [9.441, 2.621, 1.923], [7.485, 1.86, 2.878], [12.464, 0.369, 10.73], [11.78, 0.846, 3.674], [9.938, 12.136, 4.086], [1.508, 9.501, 1.93], [12.587, 7.382, 4.888], [2.248, 2.231, 5.844], [1.207, 12.582, 8.936], [5.446, 1.296, 5.664], [5.69, 6.905, 12.164], [4.603, 1.63, 12.551], [3.769, 7.029, 5.007], [5.496, 7.513, 1.775], [3.49, 9.948, 10.966], [5.029, 8.91, 5.822], [7.056, 9.235, 4.534], [3.351, 10.482, 0.656], [9.089, 8.072, 10.031], [10.406, 9.63, 1.822], [6.902, 5.042, 9.186], [12.085, 10.725, 11.198], [6.04, 1.627, 8.896], [8.327, 3.645, 6.406], [1.903, 7.213, 8.057], [5.45, 9.861, 1.436], [1.265, 0.498, 4.552], [0.409, 9.613, 4.257], [10.116, 4.471, 5.149], [1.008, 4.162, 5.647], [6.863, 11.541, 10.68], [12.308, 10.558, 0.933], [5.898, 4.774, 11.29], [2.788, 0.824, 2.848], [3.695, 6.461, 2.715], [7.937, 2.961, 8.567], [11.191, 9.829, 7.613], [0.814, 3.257, 0.264], [7.585, 1.865, 5.187], [8.965, 11.262, 0.823], [1.748, 6.714, 11.759], [4.793, 5.193, 5.961], [4.242, 3.168, 4.941], [12.087, 0.2, 1.46], [8.926, 7.22, 6.419], [9.558, 1.351, 9.17], [11.071, 6.257, 6.409], [0.39, 4.184, 3.387], [8.058, 12.245, 2.685], [9.085, 9.481, 5.901], [4.039, 7.092, 8.868], [7.816, 11.159, 7.106], [2.872, 1.256, 7.909], [5.644, 8.618, 8.105], [11.206, 3.866, 12.116], [7.181, 10.156, 12.485], [1.484, 10.501, 9.965], [11.744, 5.595, 8.645], [7.046, 5.461, 5.954], [5.807, 2.818, 1.563], [7.223, 3.216, 12.322], [6.213, 11.021, 3.298], [1.718, 7.186, 1.527], [10.701, 1.804, 11.095], [7.562, 7.481, 2.852], [0.305, 7.213, 9.857], [11.054, 3.019, 3.545]]}}, "structure_relaxed_by_dft": {"cubic_cell_side_angstrom": 12.621, "positions_angstrom": {"H": [[12.412, 4.005, 6.498], [10.034, 6.937, 10.287], [11.639, 7.414, 12.549], [1.821, 4.172, 8.098], [0.305, 2.585, 9.043], [10.408, 5.132, 9.158], [11.372, 2.243, 6.65], [11.631, 5.009, 11.183]], "Si": [[7.723, 8.034, 11.854], [10.844, 0.971, 7.228], [4.613, 12.241, 7.73], [8.758, 6.747, 0.916], [12.37, 11.778, 7.331], [4.073, 2.915, 8.976], [3.794, 10.967, 5.891], [0.749, 4.013, 9.121], [1.404, 11.127, 5.731], [1.829, 4.419, 11.195], [1.727, 6.367, 5.946], [10.658, 9.947, 4.144], [6.348, 1.183, 11.003], [10.047, 0.789, 0.497], [4.59, 12.485, 4.241], [3.016, 0.143, 0.711], [4.17, 4.136, 2.648], [8.731, 11.69, 9.284], [10.921, 7.387, 1.244], [8.992, 0.163, 6.086], [4.753, 5.001, 8.226], [3.939, 3.473, 11.206], [5.129, 10.617, 9.432], [2.125, 3.139, 2.225], [7.595, 7.218, 8.396], [0.664, 9.049, 8.48], [9.105, 4.399, 0.409], [3.738, 7.623, 11.082], [8.502, 5.994, 4.267], [1.006, 0.983, 12.615], [10.334, 10.049, 9.728], [12.489, 6.396, 2.755], [9.467, 2.689, 1.937], [7.504, 1.883, 2.872], [12.442, 0.395, 10.772], [11.777, 0.847, 3.705], [9.948, 12.124, 4.138], [1.498, 9.492, 1.935], [12.563, 7.391, 4.902], [2.277, 2.214, 5.857], [1.172, 12.58, 8.982], [5.547, 1.471, 5.64], [5.685, 6.934, 12.155], [4.601, 1.609, 12.506], [3.727, 7.061, 4.98], [5.491, 7.537, 1.771], [3.461, 9.921, 11.043], [5.029, 8.904, 5.794], [7.062, 9.265, 4.5], [3.347, 10.494, 0.717], [9.093, 8.053, 10.007], [10.382, 9.612, 1.854], [6.902, 5.018, 9.166], [12.072, 10.736, 11.222], [5.97, 1.656, 8.55], [8.438, 3.66, 6.431], [1.9, 7.189, 8.08], [5.452, 9.905, 1.481], [1.283, 0.484, 4.549], [0.419, 9.608, 4.249], [10.189, 4.544, 5.172], [1.02, 4.145, 5.67], [6.878, 11.544, 10.671], [12.286, 10.539, 0.95], [5.895, 4.793, 11.282], [2.832, 0.881, 2.886], [3.688, 6.486, 2.687], [7.962, 2.915, 8.551], [11.26, 9.732, 7.598], [0.815, 3.256, 0.261], [7.721, 1.88, 5.206], [8.988, 11.276, 0.829], [1.727, 6.671, 11.763], [4.765, 5.239, 5.942], [4.23, 3.228, 4.893], [12.083, 0.188, 1.492], [8.865, 7.192, 6.393], [9.583, 1.313, 9.188], [11.057, 6.347, 6.46], [0.425, 4.192, 3.405], [8.09, 12.272, 2.702], [9.034, 9.461, 5.871], [4.031, 7.101, 8.881], [7.814, 11.072, 7.158], [2.835, 1.237, 7.964], [5.636, 8.616, 8.096], [11.228, 3.91, 12.112], [7.181, 10.202, 12.519], [1.482, 10.506, 10.031], [11.746, 5.617, 8.668], [7.035, 5.299, 5.774], [5.826, 2.792, 1.512], [7.229, 3.187, 12.238], [6.233, 11.083, 3.341], [1.692, 7.169, 1.522], [10.684, 1.828, 11.127], [7.56, 7.516, 2.831], [0.307, 7.231, 9.886], [11.078, 3.042, 3.57]]}}, "run_times": ["melt and quenches on learned NEPs in LAMMPS, and an anneal on PET-MAD-S 1.6, 6 runs (102 to 108 atoms): 3,976 to 4,289 s each on 4 vCPUs (AMD EPYC).", "r²SCAN+rVV10 relaxation in VASP, 6 runs (102 to 108 atoms): 186 to 433 s each on 16 vCPUs (AMD EPYC, Intel Xeon).", "r²SCAN response to a field in VASP, 2 runs (106 to 107 atoms): 1,450 to 1,461 s each on 16 vCPUs (AMD EPYC).", "r²SCAN+rVV10 force constants in VASP, 2 runs (106 to 107 atoms): 306 to 317 s each on 16 vCPUs (AMD EPYC, Intel Xeon).", "r²SCAN+rVV10 elastic constants in VASP, 6 runs (102 to 108 atoms): 610 to 842 s each on 16 vCPUs (AMD EPYC).", "HSE06 levels in VASP, 4 runs (102 to 107 atoms): 78 to 95 s each on 16 vCPUs (AMD EPYC, Intel Xeon).", "r²SCAN optical spectrum in VASP, 4 runs (102 to 107 atoms): 237 to 364 s each on 16 vCPUs (AMD EPYC).", "r²SCAN response to a field in VASP, with no result, 2 runs: 36 to 45 s each on 16 vCPUs (AMD EPYC)."]}